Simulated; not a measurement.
{"formula": "Ca3Ag3P", "space_group": "Cmcm", "property": "Bader charges", "method": {"name": "r²SCAN, with Bader's analysis of the density", "program": "our DFT code", "known_error": "In our tests on over 100 crystals, our DFT code's and VASP's mean charges of an element differed by 0.01 e in the median, and by about 0.3 e at most, in perchlorates, where our DFT code's match a calculation with all the electrons."}, "notes": ["Sites are numbered by element in the order of the structure's list, and are given only where an element's atoms differ by 0.05 e or more.", "A Bader charge is not an oxidation state: in a salt it's usually smaller, and in an alloy it also counts how the atoms share the space.", "Our own script averages the atoms' charges, and gives any maximum of the density on a bond between two like atoms of a non-metal or metalloid to those atoms.", "Electrons between the atoms, as in an electride, count as an atom's unless the density has a maximum there."], "values": {"mean_charges_e": {"Ca": 1.4, "Ag": -0.68, "P": -2.15}, "charges_of_unlike_sites_e": {"Ag1": -0.64, "Ag2": -0.7}, "mean_basin_volumes_Å3": {"Ca": 15.3, "Ag": 27.8, "P": 42.1}}, "structure": {"cell": {"a": 7.222, "b": 21.709, "c": 4.377}, "sites": [["Ca", "4c", 0, 0.071, 0.25], ["Ca", "8g", 0.2444, 0.3169, 0.25], ["Ag", "4c", 0, 0.5906, 0.25], ["Ag", "8g", 0.1983, 0.4594, 0.25], ["P", "4c", 0, 0.2088, 0.25]], "relaxed_in": "r²SCAN", "starting_structure": "a calculated one from the Open Quantum Materials Database"}, "ground_state": {"method": "r²SCAN", "program": "our DFT code", "energy_above_hull_meV_per_atom": 42, "magnetic_order": "none"}, "run_times": {"this_property": ["Our DFT code, r²SCAN single point with Bader charges (14 atoms, 288 k-points): 19 s on 16 vCPUs (Intel Xeon)."]}}